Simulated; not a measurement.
{"formula": "Cs2LiRhH6", "space_group": "P-3m1", "property": "band gap", "method": {"name": "HSE06, without phonons or spin–orbit coupling, but for the values that name the coupling", "program": "dft", "known_error": "In our tests on 13 compounds of Ru, Rh or Os without moments, to which it gave under 2.3 eV, HSE06's gap was always wider than the measured one, by 0.35 eV on average."}, "notes": ["If this gap lies between the filled and the empty d levels of Rh, excitations within that shell can absorb light far below it.", "HSE06's band edges were sought on its k-mesh, at points where the ground state's bands lie at or near their edges, and where its own levels pointed to a narrower gap. So a place that symmetry doesn't fix is usually taken from those bands, and is only rough.", "Coordinates of k are in the reciprocal axes of the conventional cell."], "values": {"band_gap_eV": 4.63, "gap_type": "indirect", "valence_top_at": "near k = (0, 0.33, 0.25)", "conduction_bottom_at": "M", "least_direct_gap_eV": 4.67, "least_direct_gap_at": "M", "band_gap_with_spin_orbit_eV": 4.55}, "structure": {"cell": {"a": 6.269, "c": 4.919}, "sites": [["Cs", "2d", "1/3", "2/3", 0.2383], ["Li", "1a", 0, 0, 0], ["Rh", "1b", 0, 0, 0.5], ["H", "6i", 0.1253, 0.8747, 0.6975]], "relaxed_in": "r²SCAN", "starting_structure": "a calculated one, made by putting other elements into a structure from the Materials Project or the Crystallography Open Database and relaxing it with the learned potential PET-OMat"}, "ground_state": {"method": "r²SCAN", "program": "dft", "energy_above_hull_meV_per_atom": 0, "band_gap_eV": 3.48, "magnetic_order": "none"}, "notes_on_the_results": {"notes": ["The gap with spin–orbit coupling is HSE06's, less the 0.08 eV that the coupling takes from the gap in r²SCAN on this structure."]}, "run_times": {"this_property": ["HSE06 single point with band energies (10 atoms, 36 k-points, bands at 2 k-points): 8 s on 16 vCPUs (Intel Xeon).", "r²SCAN+SOC single point with band energies (10 atoms, 80 k-points, with a search for the band edges over many further k-points): 4 s on 16 vCPUs (Intel Xeon).", "Together these used 3.2 vCPU-minutes.", "Of these, the runs added for a study of the band edges with spin–orbit coupling (methods run: r²SCAN+SOC) used 64 vCPU-seconds.", "A calculation may also rest on runs that weren't added for it."]}}